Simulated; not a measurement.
{"formula": "C10H7BF2", "space_group": "P2_1/c", "property": "band gap", "method": {"name": "HSE06, without phonons or spin–orbit coupling, but for the values that name the coupling", "program": "dft", "known_error": ""}, "notes": ["Coordinates of k are in the reciprocal axes of the conventional cell."], "values": {"band_gap_eV": 3.29, "gap_type": "direct", "valence_top_at": "Γ", "conduction_bottom_at": "Γ", "least_direct_gap_eV": 3.29, "band_gap_with_spin_orbit_eV": 3.29}, "structure": {"cell": {"a": 7.662, "b": 15.575, "c": 6.754, "beta": 106.28}, "sites": [["C", "4e", 0.0155, 0.1325, 0.3702], ["C", "4e", 0.0324, 0.6897, 0.6455], ["C", "4e", 0.056, 0.5996, 0.6529], ["C", "4e", 0.1432, 0.226, 0.8977], ["C", "4e", 0.1672, 0.1867, 0.4063], ["C", "4e", 0.1607, 0.6641, 0.1752], ["C", "4e", 0.1876, 0.7449, 0.6825], ["C", "4e", 0.2262, 0.5641, 0.6937], ["C", "4e", 0.3609, 0.7059, 0.7238], ["C", "4e", 0.3795, 0.6181, 0.7286], ["H", "4e", 0.0368, 0.0636, 0.3786], ["H", "4e", 0.0636, 0.0592, 0.8732], ["H", "4e", 0.2445, 0.005, 0.1994], ["H", "4e", 0.2592, 0.183, 0.9253], ["H", "4e", 0.3024, 0.1594, 0.4391], ["H", "4e", 0.4808, 0.7459, 0.7511], ["H", "4e", 0.4865, 0.0897, 0.741], ["B", "4e", 0.3124, 0.5964, 0.2171], ["F", "4e", 0.2701, 0.5129, 0.2012], ["F", "4e", 0.4905, 0.612, 0.2722]], "relaxed_in": "r²SCAN+rVV10", "starting_structure": "a measured one from the Crystallography Open Database"}, "ground_state": {"method": "r²SCAN+rVV10", "program": "dft", "energy_above_hull_meV_per_atom": 125, "band_gap_eV": 2.67, "magnetic_order": "none"}, "notes_on_the_results": {"notes": ["The conduction bands are as low at the zone-boundary point k = (0.5, 0.5, 0), to within 0.01 eV.", "Spin–orbit coupling doesn't change the gap in r²SCAN on this structure, and so is taken not to change HSE06's.", "The remaining notes are on the crystal's structure and ground state.", "Its volume ends 6% smaller than in the measured structure from which it began. The calculation leaves out thermal and zero-point expansion."]}, "run_times": {"this_property": ["HSE06 single point with band energies (80 atoms, 12 k-points, bands at 7 k-points): 24 s on 32 vCPUs (AMD EPYC).", "r²SCAN single point, 2 runs (80 atoms): 8 s (12 k-points) and 12 s (60 k-points) on 16 vCPUs (AMD EPYC).", "r²SCAN single point with band energies, 2 runs (80 atoms, 12 k-points): 14 s (bands at 47 k-points) and 20 s (bands at 20 k-points) on 16 vCPUs.", "r²SCAN+SOC single point with band energies (80 atoms, 12 k-points, with a search for the band edges over many further k-points): 41 s on 16 vCPUs (AMD EPYC).", "Together these used 38 vCPU-minutes.", "Of these, the runs added for a study of the band edges with spin–orbit coupling (methods run: r²SCAN, r²SCAN+SOC) used 25 vCPU-minutes.", "A calculation may also rest on runs that weren't added for it."]}}